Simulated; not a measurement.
{"formula": "Mn8PoO16", "space_group": "P-1", "property": "Bader charges", "method": {"name": "r²SCAN+U (U = 1.7 eV on Mn), with Bader's analysis of the density", "program": "our DFT code", "known_error": "In our tests on over 100 crystals, our DFT code's and VASP's mean charges of an element differed by 0.01 e in the median, and by about 0.3 e at most, in perchlorates, where our DFT code's match a calculation with all the electrons."}, "notes": ["Sites are numbered by element in the order of the structure's list, and are given only where an element's atoms differ by 0.05 e or more.", "A Bader charge is not an oxidation state: in a salt it's usually smaller, and in an alloy it also counts how the atoms share the space.", "Our own script averages the atoms' charges, and gives any maximum of the density on a bond between two like atoms of a non-metal or metalloid to those atoms.", "Electrons between the atoms, as in an electride, count as an atom's unless the density has a maximum there.", "The values leave out spin–orbit coupling.", "The remaining notes are on the crystal's structure and ground state.", "Nearly all the compounds of Po from which the hull is built are copies of like elements' compounds, so a missing competing phase is likelier than usual.", "r²SCAN+U can choose the wrong magnetic order, or give one to a crystal that really has none."], "caution": "The crystal's structure or ground state is in some doubt; see the notes after the results.", "structure": {"cell": {"a": 5.856, "b": 7.059, "c": 7.071, "alpha": 86.6, "beta": 77.58, "gamma": 77.94}, "sites": [["Mn", "2i", 0.0846, 0.4823, 0.1871], ["Mn", "2i", 0.1808, 0.8144, 0.48], ["Mn", "2i", 0.3256, 0.1827, 0.5215], ["Mn", "2i", 0.4183, 0.5183, 0.8198], ["Po", "1a", 0, 0, 0], ["O", "2i", 0.0712, 0.0495, 0.662], ["O", "2i", 0.0819, 0.2912, 0.385], ["O", "2i", 0.0966, 0.6593, 0.9573], ["O", "2i", 0.2303, 0.3822, 0.7093], ["O", "2i", 0.276, 0.6189, 0.2932], ["O", "2i", 0.3942, 0.3609, 0.0515], ["O", "2i", 0.4198, 0.9562, 0.3614], ["O", "2i", 0.4215, 0.7079, 0.6214]], "relaxed_in": "r²SCAN+U (U = 1.7 eV on Mn)", "starting_structure": "a guess, made by putting other elements into another crystal's structure, with its cell estimated from like compounds, by learned potentials and a fit to DFT's volumes"}, "values": {"mean_charges_e": {"Mn": 1.97, "Po": 1.55, "O": -1.08}, "charges_of_unlike_sites_e": {"Mn1": 1.95, "Mn2": 1.94, "Mn3": 2.0, "Mn4": 1.99, "O1": -1.15, "O2": -1.1, "O3": -1.15, "O4": -1.11, "O5": -1.05, "O6": -1.02, "O7": -1.02, "O8": -1.08}, "mean_basin_volumes_Å3": {"Mn": 7.0, "Po": 30.4, "O": 12.0}}, "ground_state": {"method": "r²SCAN+U", "program": "our DFT code", "energy_above_hull_meV_per_atom": 52, "magnetic_order": "ferromagnetic", "kind_of_order_is_decided_in_this_method": false}, "notes_on_the_results": {"notes": ["The remaining notes are on the crystal's structure and ground state.", "The crystal's relaxation began in space group P1 with 25 atoms in the primitive cell, and ended within 0.03 Å of the higher symmetry of space group P-1.", "The magnetic order is undecided, since the lowest states are too close to rank with confidence.", "The crystal comes out as a metal with its U, which suits insulators: a U favours moments, and an order of charges or orbitals that would open a gap can be missed.", "Spin–orbit coupling takes the ground state's density of states at the Fermi level from 0.15 to 0.09 per eV per atom."]}, "run_times": {"this_property": ["Our DFT code, r²SCAN+U single point with Bader charges (25 atoms, 324 k-points, spin-polarised): 8.4 min on 16 vCPUs (Intel Xeon)."]}}